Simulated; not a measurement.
{"formula": "Li(O2)4", "space_group": "R-3m", "property": "lattice thermal conductivity", "of": {"temperature_K": 600}, "method": {"name": "the phonons' Boltzmann equation with three-phonon, four-phonon and isotope scattering but none by electrons or spins, and wave-like tunnelling between branches, on forces from r²SCAN+rVV10", "program": "The DFT code, phono3py 4.13 and FourPhonon 1.3, with our own scripts for the force constants", "known_error": "Our test against measurement left out runs that failed such a check."}, "notes": ["Those differ slightly, which adds to the error of any difference between the runs, and can by itself fail a check.", "An element's sites are numbered in the order in which the structure lists them.", "The supercells' electrons are smeared by 0.2 eV, which weakens any anomaly that comes from the Fermi surface.", "Wavevectors q are in the reciprocal axes of the conventional cell.", "The remaining notes are on the crystal's structure and ground state.", "r²SCAN+rVV10 can give a metal moments that are too large, or that the real one lacks, and can choose the wrong order."], "caution": "Some of these results are doubtful; see the notes after them.", "structure": {"cell": {"a": 5.662, "c": 11.28}, "sites": [["Li", "3a", 0, 0, 0], ["O", "6c", 0, 0, 0.4467], ["O", "18h", 0.1653, 0.8347, 0.7784]], "relaxed_in": "r²SCAN+rVV10", "starting_structure": "a calculated one from the Materials Project"}, "values": {"conductivity_W_per_m_K": null}, "ground_state": {"method": "r²SCAN+rVV10", "program": "dft", "energy_above_hull_meV_per_atom": 44, "magnetic_order": "ferrimagnetic", "kind_of_order_is_decided_in_this_method": false}, "notes_on_the_results": {"notes": ["The conductivity isn't settled, since the fitted force constants miss the harmonic forces by 13.1%, where the limit is 5%. That is a failure of the fit, which in a magnet or a metal can come of the electrons changing their state as the atoms move.", "Its phonons' widths are on average 77.3% of their frequencies, counting none as over 100%, where we trust this perturbation theory only up to 8%. Without four-phonon scattering, whose calculated rates are unsure once they are so high, the mean width would be 34.0%. The solution itself came to 1.44 W/(m K), as a mean over directions. That and the figures below may be far off, and count as no values. In our tests, crystals that were too anharmonic mostly came out at 0.4 to 0.9 times their measured conductivities, but CuI at 4 times. The force constants were fitted to the forces in 90 randomly displaced supercells, without the long-range forces of Born charges, which need a gap.", "By direction, the solution came to 0.31 W/(m K) in the plane of a and b, and 3.69 along c.", "The forces are those of the ferrimagnetic state that was calculated, at 0 K. Heat that the spins carry is left out, and so is their scattering of phonons. That scattering would lower the lattice's part, above all where the spins are disordered. In r²SCAN+rVV10 the crystal has no gap, or one of under 0.1 eV. Heat that electrons carry, which is most of a good metal's, is left out, and so is their scattering of phonons. In our test, InAs, InSb and black phosphorus, whose calculated gaps are under 0.1 eV, came within 13% of their measured conductivities. Cu, TiC and θ-TaN came within 15% of the lattice's part in published calculations that have that scattering, but W was 4 times as high. Al was about 2 to 3.5 times as high as published even without it. TiN, HfN, TaC and NbC, which were checked for their high values, were 4 to 9 times as high as published lattice parts.", "The heat capacity is 3.20 MJ/(m³ K). In displacements as large as classical thermal motion's, the cubic forces are 28% of the harmonic ones. The strongest bonds set that figure, which says little of a loosely held atom. Over all the modes, most of which carry little heat, the phonons' widths are on average 77.3% of their frequencies, and would be 34.0% without four-phonon scattering. Four-phonon collisions make 40% of the scattering of those that carry the heat.", "Half of the heat is carried by phonons below 53 cm⁻¹, and nine tenths below 173, in a spectrum that reaches 1562 and whose widest gap runs from 410 to 1306. Half is carried by free paths of over 0.54 nm, in modes that hold 0.85% of the heat capacity. Half is carried by phonons that are faster than 2.5 km/s, and half by those that live longer than 0.21 ps. These medians follow whichever modes still carry the heat, so more scattering can raise them. Those figures are of the mean over directions. In the worst one, half of the heat is carried by modes that hold 0.53% of the heat capacity, and the carriers' velocities have a median component that way of 1.7 km/s, and their lifetimes a median of 0.19 ps. In the best, those are 0.44%, 2.2 km/s and 0.22 ps.", "By frequency, in steps of 50 cm⁻¹ from zero, the shares of the heat are 48, 28, 11, 8, 1 and 2%, with 3% above 300. By branch, counted from the lowest at each wavevector, the first 6 carry 20, 23, 27, 5, 2 and 4%, and the other 21 together 20%.", "These are the 8 modes with the largest shares of the heat on this mesh of 1,215 wavevectors, each with its number of equivalent wavevectors, its frequency, speed and lifetime, and their joint share: branch 3 at q = (1/9, 0, 0), ×6, 35 cm⁻¹, 4.4 km/s, 1.1 ps, 6.7%; branch 3 at q = (0, 1/9, 1/5), ×6, 38 cm⁻¹, 4.0 km/s, 0.90 ps, 3.7%; branch 2 at q = (1/9, 0, 0), ×6, 21 cm⁻¹, 2.6 km/s, 1.6 ps, 3.6%; branch 3 at q = (0, 0, 1/5), ×2, 31 cm⁻¹, 5.0 km/s, 1.5 ps, 3.4%; branch 2 at q = (0, 1/9, 1/5), ×6, 34 cm⁻¹, 4.3 km/s, 0.60 ps, 2.9%; branch 3 at q = (1/9, 0, 1/5), ×6, 41 cm⁻¹, 3.6 km/s, 0.69 ps, 2.4%; branch 1 at q = (1/9, 0, 1/5), ×6, 26 cm⁻¹, 3.2 km/s, 0.86 ps, 2.3%; branch 1 at q = (1/9, 1/9, 1/5), ×12, 28 cm⁻¹, 3.2 km/s, 0.43 ps, 1.9%. The modes nearest Γ also stand for the longer waves that the mesh misses, so their shares, and those of the lowest frequencies, depend on the mesh. The four-phonon rates are sampled at random, so the lifetime and share of a mode that is scattered mostly that way can be far off.", "It would be 27% higher without four-phonon scattering, the same with one isotope of each element, and the same by relaxation times, which treat every collision as resisting the flow. Tunnelling between modes gives 92% of it, or 1.3 W/(m K), which is left out of the shares of the heat above. In grains of 100 nm, whose walls scatter every phonon, it is 1.44 W/(m K), or 100% as much. Of the heat in those grains, tunnelling aside, half is carried below 55 cm⁻¹ and nine tenths below 173, and the lowest three branches carry 69%. With the bulk crystal's tunnelling, the conductivity within such a grain is 0.31 W/(m K) along a, 0.31 along b and 3.69 along c. Tunnelling isn't calculated again for the mean values without four-phonon scattering, with one isotope of each element and in grains, but is held at 1.3 W/(m K).", "By the fitted force constants, the lowest optical mode at Γ is 79 cm⁻¹, moving the atoms mostly perpendicular to c, with 100% of its kinetic energy on O (100% on O2); and the lowest mode of the waves that double the cell, at q = (0, 1/2, 1), is 49 cm⁻¹, moving the atoms mostly perpendicular to c, with 100% of its kinetic energy on O (72% on O1 and 28% on O2).", "At 600 K its phonons are strongly damped. Heat then also shifts their frequencies, which is left out, and can change the value by a third or more. The widths and the four-phonon share may be too high, and the conductivity too low, since the crystal has stiff bonds, with phonons up to 1562 cm⁻¹, and where such bonds swing, as in a molecular ion, this method can overstate four-phonon scattering.", "A separate calculation of its harmonic spectrum, by frozen waves, found no imaginary mode at its own wavevectors.", "The remaining notes are on the crystal's structure and ground state.", "The crystal's relaxation began in space group P1 with 9 atoms in the primitive cell, and ended within 0.03 Å of the higher symmetry of space group R-3m.", "The crystal's strongest bonds, judged by their lengths, formed chains before its relaxation, and now form a three-dimensional network.", "Learned potentials relaxed some other structures of this formula and put them higher, and DFT didn't calculate them, so one may still be lower.", "The magnetic order is undecided, since the lowest states are too close to rank with confidence.", "The crystal's O₂ or O₃ groups have unpaired electrons, which r²SCAN+rVV10 spreads into a band. The superoxides of K, Rb and Cs are really insulators (Kováčik et al., 2012, arXiv:1206.1423), and this crystal may well be one too."]}, "run_times": {"this_property": ["Drawing of randomly displaced supercells: 2 s on 4 vCPUs (AMD EPYC).", "r²SCAN+rVV10 single point, 103 runs (spin-polarised): from 14 s (27 atoms, 60 k-points) to 59 s (45 atoms, 50 k-points) on 16 vCPUs, summing to 48 min.", "r²SCAN+rVV10 single point (36 atoms, 45 k-points, spin-polarised): 6.8 min on 16 vCPUs (AMD EPYC).", "phono3py and FourPhonon, phonon Boltzmann transport with three-phonon scattering and randomly sampled four-phonon processes, after a fit of force constants to given forces (9 atoms, 1,215 three-phonon q-points): 2.7 min on 16 vCPUs (AMD EPYC).", "Together these used 15 vCPU-hours."]}}